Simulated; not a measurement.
{"fragment": "CH3CH2CH2", "formula": "C3H7", "face": "C54-TiSi₂(131)", "about": "Part of a network of reactions for the thermal atomic layer deposition of TiSi2 on itself. The slab was cut from the crystal at rev-vdW-DF2's lattice (a = 4.805, b = 8.267, c = 8.541 Å), and is 7.5 Å thick, with its lowest 50% of atoms held and Si and Ti outermost. In rev-vdW-DF2 its surface energy is 10% above that of the lowest face that was tried, (111), at chemical potentials midway between those of the film's equilibria with its two neighbouring solids. In rev-vdW-DF2's tests of this slab with Cl, CO and an adatom, a finer k-mesh than the energies' moved an energy of adsorption by up to 0.01 eV (0.8%), a wider cell (where the site was the same) by 0.008 eV (0.5%), and more held layers by 0.01 eV (0.7%), where the percentages are of those energies' mean size. By rev-vdW-DF2's static energies this ending would take up more Si even at the film's Si-poor limit, so a lone fragment here binds to a face that would probably be partly covered. The film is taken to be this form of the crystal, though it may grow in another, or be amorphous.", "method": "Plane-wave PAW DFT. rev-vdW-DF2 made the structures and vibrations, from starts that learned potentials proposed, and r²SCAN+rVV10, optB88-vdW and RPBE are single points on those structures. optB88-vdW is close kin to rev-vdW-DF2, so their agreement shows little, and RPBE has no dispersion, so it binds large fragments too weakly. A star marks what is adsorbed. Each fragment is alone in its cell on a clean face, where a film that grows is crowded and rough. Energies are electronic, with no zero-point energy unless they say so. The slab is Ti24Si48, with its lowest 36 atoms held, in a cell of 1.11 nm² by 25 Å, with a dipole correction. Its k-mesh is 2×2 shifted for structures and 3×3 shifted for energies, which are extrapolated from a Gaussian smearing of 0.2 eV. Each energy had a search for lower electronic states. rev-vdW-DF2's also tested for a magnet, and the other methods have spin only where it found one. Free molecules and solids were relaxed in rev-vdW-DF2 too, in cells and meshes of their own, and each method has one cutoff for them and the slab. Atoms count as bonded within 1.22 times the sum of their covalent radii plus 0.1 Å, and hollows of different stacking aren't told apart. Wavenumbers are with the slab held still, so by the reduced mass the stretch of a bond to one of its atoms is too low, by up to about half where that atom is much the lighter.", "search": "The learned potential PET-MAD relaxed 112 starts, which were made by docking it at random sites. It then tried 64 changes to the lowest. Another learned potential relaxed 144 more starts. DFT relaxed 5 of the proposed structures.", "known_errors": ["Against 9 binding energies of H, O and small molecules on Ru, Rh and Ir, derived from measurements, the mean absolute error was 0.33 eV (29% of the mean size) in rev-vdW-DF2, 0.49 (43%) in r²SCAN+rVV10, 0.33 (29%) in optB88-vdW and 0.29 (25%) in RPBE. In rev-vdW-DF2, all of them were too strong. RPBE's error is mostly that of NH₃ and two alkanes, which it binds too weakly or not at all. In rev-vdW-DF2, 7 differences between them of over 0.2 eV (0.61 on average) were 25% off, and 100% had the right sign. So rev-vdW-DF2 missed our pass mark (0.2 eV and 25%, with differences under 50% off and 85% right in sign). Trends between faces are barely tested. No measured case had a halogen, a precursor or a large ligand, or was on Mo or a compound.", "A random 75 early fragments were searched again, about three times as hard and from another seed. In rev-vdW-DF2 that found a state over 0.1 eV lower (3% of a mean formation energy) in 6 of them, by at most 0.8 eV. The larger ones among them had had about 50 to 65 starts on PET-MAD, where later ones have 112."], "first_starts_that_became_something_else_on_PET-MAD": {"CH3CHCH2* + H*": 1}, "formation_energy_eV": {"reaction": "3 CH4(g) → CH3CH2CH2* + 2.5 H2(g)", "rev-vdW-DF2": 1.11, "r²SCAN+rVV10": 1.23, "optB88-vdW": 1.08, "RPBE": 2.2, "range": "1.12 eV, 80% of their mean size (0.15 eV without RPBE)", "signs": "agree"}, "in_rev-vdW-DF2": {"bonded": "C to 1 Si; C to 1 Ti; H to 1 Ti", "bonds_to_the_slab_Å": {"C1–Si(s)": [1.95], "C7–Ti(s)": [2.6], "H8–Ti(s)": [2.09]}, "own_bonds_Å": {"C1–C4": 1.53, "C4–C7": 1.53}, "bader_charge_e": -0.65, "bader_charges_e": {"C1": -0.6, "C4": 0.07, "C7": -0.06}, "work_function_eV": {"clean": 4.38, "with_it": 3.9}, "d_band_centre_of_the_bonded_atoms_when_clean_eV": 0.95, "largest_move_of_a_slab_atom_Å": 0.21, "poses_and_their_eV_above_it_on_the_structures_mesh": [["C to 1 Si; C to 1 Ti; H to 1 Ti", 0.0], ["C to 1 Si; C to 1 Ti", 0.05], ["C to 1 Si; H to 1 Ti", 0.25], ["C to 1 Si and 1 Ti; H to 1 Ti", 0.33]], "structure_Å": "C1 0.00 0.00 2.03; H2 -1.08 -0.03 2.25; H3 0.37 0.98 2.37; C4 0.72 -1.11 2.79; H5 0.24 -2.08 2.57; H6 0.60 -0.95 3.87; C7 2.22 -1.23 2.46; H8 2.39 -2.06 1.73; H9 2.83 -1.54 3.32; H10 2.65 -0.26 2.12; Si(s) 0.23 0.00 0.10; Ti(s) 2.81 -1.06 -0.06"}, "run_times": ["a search for a fragment's poses with the learned potential PET-MAD (82 atoms): 552 s on 16 vCPUs (AMD EPYC).", "relaxations with a learned potential, and not DFT (82 atoms): 13 s on one shared H100.", "rev-vdW-DF2 relaxation of a slab, 6 runs (72 to 82 atoms): 31 to 285 s each on 16 vCPUs (AMD EPYC, Intel Xeon).", "rev-vdW-DF2 single point on a slab, with a search for lower electronic states, 3 runs (72 to 82 atoms): 14 to 344 s each on 16 vCPUs (AMD EPYC).", "r²SCAN+rVV10 single point on a slab, with a search for lower electronic states, 2 runs (72 to 82 atoms): 104 to 403 s each on 16 vCPUs (AMD EPYC, Intel Xeon).", "optB88-vdW single point on a slab, with a search for lower electronic states, 2 runs (72 to 82 atoms): 31 to 128 s each on 16 vCPUs (AMD EPYC, Intel Xeon).", "RPBE single point on a slab, with a search for lower electronic states, 2 runs (72 to 82 atoms): 23 to 40 s each on 16 vCPUs (AMD EPYC, Intel Xeon).", "rev-vdW-DF2 force constants of an adsorbate by finite differences in the DFT code, 2 runs (82 atoms): 344 to 606 s each on 16 vCPUs (AMD EPYC, Intel Xeon)."]}